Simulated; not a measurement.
{"formula": "ZnBeSe2", "space_group": "Pmn2_1", "property": "band gap", "method": {"name": "HSE06, without phonons or spin–orbit coupling, but for the values that name the coupling", "program": "dft", "known_error": "In our tests on 150 semiconductors to which it gave 1 to 4 eV, HSE06 missed the measured gap by 0.3 eV on average, and was up to about 1 eV too narrow in ionic ones."}, "notes": ["In our tests on 16 gaps under 4 eV, HSE06 with the coupling was 0.2 eV narrower than measured on average, and it can be 1 eV narrower in an ionic crystal."], "structure": {"cell": {"a": 3.816, "b": 7.675, "c": 5.412}, "sites": [["Zn", "2a", 0, 0.1361, 0], ["Be", "2a", 0, 0.6157, 0.0029], ["Se", "2a", 0, 0.3917, 0.2704], ["Se", "2a", 0, 0.8602, 0.2243]], "relaxed_in": "r²SCAN", "starting_structure": "a calculated one from the Alexandria database"}, "values": {"band_gap_eV": 3.37, "gap_type": "direct", "valence_top_at": "Γ", "conduction_bottom_at": "Γ", "least_direct_gap_eV": 3.37, "band_gap_with_spin_orbit_eV": 3.29}, "ground_state": {"method": "r²SCAN", "program": "dft", "energy_above_hull_meV_per_atom": 20, "band_gap_eV": 2.91, "magnetic_order": "none"}, "notes_on_the_results": {"notes": ["The gap with spin–orbit coupling is HSE06's, less the 0.08 eV that the coupling takes from the gap in r²SCAN on this structure."]}, "run_times": {"this_property": ["HSE06 single point with band energies (8 atoms, 72 k-points, bands at 2 k-points): 21 s on 16 vCPUs (AMD EPYC).", "r²SCAN+SOC single point with band energies (8 atoms, 60 k-points, with a search for the band edges over many further k-points): 21 s on 16 vCPUs (AMD EPYC).", "Together these used 11 vCPU-minutes.", "Of these, the runs added for a study of the band edges with spin–orbit coupling (methods run: r²SCAN+SOC) used 5.6 vCPU-minutes.", "A calculation may also rest on runs that weren't added for it."]}}